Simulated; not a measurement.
{"formula": "AgAu7Ga2Sn2", "space_group": "I4/mmm", "property": "optical response and colour of a metal", "method": {"name": "r²SCAN", "program": "dft", "known_error": "In our tests on 21 metals, its reflectance near 633 nm missed the measured one by 4 percentage points in the median, but by 19 to 28 in copper, TiN and AuAl₂, and in an earlier test by 38 in VN."}, "notes": ["The spectrum is that of independent particles, without local fields or spin–orbit coupling. The free electrons' damping isn't calculated, but taken as 0.1 eV. The transitions between bands are smeared by 0.1 eV, and their lifetimes, which would smooth peaks and dips, are left out.", "A reflectance is a flat surface's at normal incidence, and the colour is that of its mirror reflection in daylight. They and ε are means over polarisations. The film is free-standing and has that mean ε, and the sunlight is AM1.5G. The sphere is far smaller than the wavelength, and a value for a range is a mean over photon energy.", "r²SCAN puts the filled d bands of Au too high, so any transitions from them begin too low, in a true metal by some tenths of an eV.", "The lowest plasmon is taken as the first energy at which ε₁ rises through zero with an ε₂ under 2, or under 5 if that zero is sharp. The strongest peak of energy loss can lie far higher. Over 8 eV ε₁ often grazes zero, so the plasmon can be many eV wide, and another zero could have counted. Its energy hasn't been tested against measurement."], "values": {"unscreened_plasma_energy_of_free_electrons_eV": 5.25, "least_unscreened_plasma_energy_over_polarisations_eV": 3.52, "polarisation_of_plasmon_and_onset": "across c", "lowest_plasmon_eV": 9.85, "interband_onset_eV": null, "reflectance_percent": {"450 nm": 73, "550 nm": 79, "633 nm": 79, "650 nm": 79}, "permittivity_at_633_nm": {"ε1": -21, "ε2": 17}, "interband_ε2": {"0.5 eV": 115, "0.75 eV": 71, "1 eV": 66, "1.25 eV": 45, "1.5 eV": 30, "2 eV": 16, "3 eV": 6.0, "5 eV": 4.7}, "plasmonic_quality_−ε1/ε2_at_633_nm": 1.2, "colour_CIELAB": {"L*": 91, "a*": -2, "b*": 4, "C*": 4}, "sunlight_absorbed_by_an_opaque_piece_percent": 22, "daylight_through_a_10_nm_film_percent": 24, "width_of_hyperbolic_range_eV": 0.0, "absorption_of_a_small_sphere_in_water_um2_per_um3": {"400 to 700 nm": 15, "700 to 1350 nm": 2.2}, "mean_interband_ε2_from_800_to_2500_nm": 61}, "structure": {"cell": {"a": 3.961, "c": 32.456}, "sites": [["Ag", "2a", 0, 0, 0], ["Au", "2b", 0, 0, 0.5], ["Au", "4e", 0, 0, 0.301], ["Au", "8g", 0, 0.5, 0.0694], ["Ga", "4e", 0, 0, 0.3775], ["Sn", "4e", 0, 0, 0.2138]], "relaxed_in": "r²SCAN", "starting_structure": "a calculated one from the Alexandria database"}, "ground_state": {"method": "r²SCAN", "program": "dft", "energy_above_hull_meV_per_atom": 67, "magnetic_order": "none"}, "notes_on_the_results": {"notes": ["The free electrons' plasma energy is 5.25 eV (5.9 across c and 3.5 along c). The plasmon is given for light polarised across c, where the crystal conducts best. That polarisation's ε₁ first rises through zero at 8.38 eV, but with an ε₂ of 2.1 that is too damped to count as a plasmon. With such a loss a zero counts only if its width is under a fifth of its energy, and this one's width is 6.48 eV. The lowest zero that is sharp, or has little loss, is the plasmon at 9.85 eV.", "For light polarised across c, the ε₂ of the transitions between bands is already over 1 at 0.3 eV, the lowest energy that is looked at, so no onset is given. A clear window, in which it stays under 1 just above the plasmon, is looked for only where the plasmon lies under 5 eV.", "At 633 nm, by axis, ε is −24 + 14i across c and −16 + 24i along c. Depending on the polarisation, it reflects 83% across c and 71% along c, a contrast of 12 points.", "The absorption of a small sphere of it in water has no strong, clear peak between 0.5 and 5 eV, but rises to 111 μm² per μm³ by 5 eV. The sphere's plasmon needs ε₁ near −3.5 and a small ε₂.", "From 0.79 eV to 0.96 eV, ε₁ is negative for one polarisation and positive for another. But to count as hyperbolic it has to be larger in size than ε₂ in both, and no such range is 0.05 eV wide. Within that stretch it comes nearest at 0.88 eV, where ε is −61 + 70i across c and 3.3 + 68i along c.", "The remaining notes are on the crystal's structure and ground state.", "The crystal's relaxation began in space group C2/m with 12 atoms in the primitive cell, and ended within 0.03 Å of the higher symmetry of space group I4/mmm."]}, "run_times": {"this_property": ["r²SCAN single point with independent-particle optics (12 atoms, 256 k-points, 128-point k-mesh for the optics, 179 bands, k·p interpolation between the k-points): 93 s on 16 vCPUs (Intel Xeon)."]}}